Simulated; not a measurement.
{"formula": "CuCo2F9", "space_group": "C2", "property": "relaxed structure and formation energy", "method": {"name": "r²SCAN+U (U = 3 eV on Cu and 2.3 eV on Co)", "program": "dft", "known_error": "On oxides, oxysalts and halides of mono- and divalent Cu in our tests, each left out of the fit of its elements' energies, it missed measured formation enthalpies by 0.02 eV per atom on average. Its competing phases and elements may have used one too. Put on one zero, their energies agreed within 0.13 meV per atom in nine of ten, but about one magnetic run in fifty ended in another state."}, "notes": ["A learned potential took the relaxation's first steps, and DFT finished it. No distortion of lower symmetry was looked for, except any that an order of spins or orbitals brings, so the crystal may be unstable against one.", "The hull is built from a list of measured and predicted phases of these elements, in the same method. Most of those were relaxed by a learned potential and then loosely by DFT, which in a few left the potential's cell as it was.", "The energies of the metals with a U, and of O₂, F₂ and Cl₂, each have a shift that is fitted to measured formation enthalpies.", "In our tests on fluorides of Cr and Co, the method favoured the metal's higher valence by about 0.2 eV per metal atom, which bears on the energy above the hull.", "A label such as F1 counts that element's sites, in the structure's order.", "The formation energy is relative to Cu's fitted energy, Co's fitted energy and F₂'s fitted energy.", "Our list of phases has no other structure of this formula, so none was compared.", "Its gap is called direct or indirect in the zone of the magnetic cell, which is twice as large as the crystal's primitive cell and folds its bands.", "In our tests on five chlorides and bromides, the gap in r²SCAN with a U was up to 1.5 eV too narrow. We have tested no fluoride, whose gap may be several eV too narrow.", "r²SCAN+U can choose the wrong magnetic order, or give one to a crystal that really has none.", "Where Cu is beyond divalent, the gap and the moments can be false: r²SCAN with a U gave both to LaCuO₃, whose films are paramagnetic metals (Wang et al., arXiv:2504.07369, 2025).", "With a U, an order of the d orbitals can distort a crystal far more than it really does."], "caution": "Some of these results are doubtful; see the notes after them.", "values": {"formation_energy_eV_per_atom": -1.922, "energy_above_hull_meV_per_atom": 23, "band_gap_eV": 1.54, "gap_is_direct": true, "least_direct_gap_eV": 1.54, "density_g_per_cm3": 3.62, "volume_Å3_per_atom": 13.47, "magnetic_order": "antiferromagnetic", "kind_of_order_is_decided_in_this_method": true, "net_moment_μB_per_formula_unit": 0.0, "dimensions_of_bonding": 3, "is_polar": true, "nearest_neighbours_Å": {"Co–F": 1.83, "Cu–F": 1.87}, "neighbours": {"Cu": "6 F (4 at 1.87 and 2 at 1.91 Å) [CuF₆ octahedron]", "Co": "6 F at 1.83 to 1.96 Å [CoF₆ octahedron]", "F1 and F5": "2 Co at 1.83 to 1.96 Å (172 to 176° apart)", "F2, F3 and F4": "1 Cu at 1.87 to 1.91 Å and 1 Co at 1.84 to 1.91 Å (Cu–F–Co 177°)"}, "shortest_distances_of_other_pairs_Å": {"Cu–Co": 3.75, "Co–Co": 3.79}, "lowest_mixture_of_other_formulas": [{"formula": "CoF3", "space_group": "C2/c", "share_of_atoms": 0.667, "formation_energy_eV_per_atom": -2.131}, {"formula": "CuF3", "space_group": "R-3c", "share_of_atoms": 0.333, "formation_energy_eV_per_atom": -1.573, "structure_is_from": "our own calculations"}], "energy_above_that_mixture_meV_per_atom": 23}, "structure": {"cell": {"a": 9.274, "b": 5.334, "c": 6.534, "beta": 90.36}, "sites": [["Cu", "2a", 0, 0, 0], ["Co", "4c", 0.1668, 0.5037, 0.3307], ["F", "2b", 0, 0.5158, 0.5], ["F", "4c", 0.0852, 0.2422, 0.1675], ["F", "4c", 0.0869, 0.7427, 0.1613], ["F", "4c", 0.1622, 0.9957, 0.8317], ["F", "4c", 0.2493, 0.2787, 0.508]], "relaxed_in": "r²SCAN+U (U = 3 eV on Cu and 2.3 eV on Co)", "before_relaxation": {"source": "a calculated one, made by putting other elements into a structure from the Materials Project or the Crystallography Open Database and relaxing it with the learned potential PET-OMat", "space_group": "P-3m1", "cell": {"a": 5.413, "c": 6.634}, "sites": [["Cu", "1a", 0, 0, 0], ["Co", "2d", "1/3", "2/3", 0.3306], ["F", "3f", 0.5, 0, 0.5], ["F", "6i", 0.1675, 0.8325, 0.1688]]}}, "notes_on_the_results": {"notes": ["The crystal's relaxation began in space group P-3m1 with 12 atoms in the primitive cell, and didn't keep that symmetry.", "Occupations of the d shells' natural orbitals, out of 1 for each spin, with U = 2.3 eV on Co and 3 eV on Cu: Cu, majority 0.99 × 3, 0.98 × 2 and minority 0.99 × 3, 0.43, 0.41; Co, majority 1.00, 0.99 × 2, 0.97 × 2 and minority 1.00, 0.30, 0.18, 0.13 × 2.", "The electrons with a U may settle in several states, and this is the lowest that a search found in this cell. The orbitals with a U have less symmetry than the starting structure, and the atoms were free to follow."]}, "run_times": {"relaxation_and_ground_state": ["r²SCAN+U single point, 14 runs: from 13 s to 43 s (both of those: 12 atoms, 72 k-points, spin-polarised) on 4 vCPUs (AMD EPYC), summing to 6.2 min.", "r²SCAN+U single point, 21 runs (spin-polarised): from 17 s (24 atoms, 64 k-points, light settings) to 60 s (24 atoms, 120 k-points) on 16 vCPUs (AMD EPYC), summing to 9.1 min.", "r²SCAN+U search for the lowest filling of the orbitals, 4 runs (spin-polarised, light settings): from 1.7 min to 6.2 min (both of those: 12 atoms, 18 k-points) on 4 vCPUs (AMD EPYC), summing to 12 min.", "r²SCAN+U relaxation, 4 runs (spin-polarised): from 35 s (24 atoms, 32 k-points, 8 steps) to 53 s (12 atoms, 144 k-points, 13 steps) on 16 vCPUs (AMD EPYC), summing to 2.9 min.", "r²SCAN+U single point (12 atoms, 60 k-points, spin-polarised): 4.1 min on 4 vCPUs (AMD EPYC).", "r²SCAN+U single point with band energies, 2 runs (24 atoms, 120 k-points, spin-polarised): 40 s (bands at 28 k-points) and 77 s (bands at 78 k-points) on 16 vCPUs (AMD EPYC).", "Together these used 5.3 vCPU-hours."]}}